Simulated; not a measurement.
{"formula": "ZnTe", "space_group": "F-43m", "property": "relaxed structure and ground state", "method": {"name": "rVV10", "program": "VASP 6.6.1", "in_general": "The crystal is relaxed with density functional theory in VASP, a plane-wave PAW code, using rVV10, a nonlocal van der Waals functional, with spin. DFT starts from a learned potential's guess (PET-MAD or PET-OMat) where that lies near the starting structure, and from the starting structure too where the guess goes far. A few collinear magnetic orders are tried wherever a moment survives, and the relaxation keeps the starting symmetry unless such an order lowers it. All this is at 0 K, for perfectly ordered crystals, without zero-point energy, spin–orbit coupling or a Hubbard U. VASP gives the energies, forces and stresses, and our own optimiser moves the atoms and the cell, with the stress corrected for the finite cutoff.", "caveats": ["Spin–orbit coupling, which is left out, may narrow this gap. In our tests on 257 tellurides, pooled over methods from PBE and r²SCAN to hybrids and G₀W₀, it took 0.2 eV off the gap in the median, and up to 0.6."]}, "values": {"volume_Å3_per_atom": 29.87, "density_g_per_cm3": 5.36, "formation_energy_eV_per_atom": -0.432, "band_gap_eV": 0.79, "least_direct_gap_eV": 0.79, "magnetic_order": "none"}, "structure": {"cell": {"a": 6.205}, "sites": [["Zn", "4a", 0, 0, 0], ["Te", "4c", 0.25, 0.25, 0.25]], "relaxed_in": "rVV10", "starting_structure": "a measured one from the Crystallography Open Database", "before_relaxation": {"space_group": "F-43m", "cell": {"a": 6.079}, "sites": [["Zn", "4a", 0, 0, 0], ["Te", "4c", 0.25, 0.25, 0.25]]}}, "measured": ["Measured at an unlisted temperature: a = 6.089 Å (Juza et al., Zeitschrift für anorganische und allgemeine Chemie 285, 61, 1956; COD 1540181). The relaxed volume is 5.8% larger.", "The calculation began from the structure of COD 1523214 (Baudour et al., Journal of Physics and Chemistry of Solids, 1989, doi:10.1016/0022-3697(89)90493-9)."], "notes_on_the_results": {"notes": ["Relaxed ZnTe: space group F-43m, 2 atoms in the primitive cell, 29.87 Å³ per atom, 5.36 g/cm³", "Neighbours: Zn has 4 Te at 2.69 Å [ZnTe₄ tetrahedron]. Te has 4 Zn at 2.69 Å.", "Formation energy: −0.432 eV per atom, from hcp Zn (space group P6_3/mmc) and trigonal Te (space group P3_121).", "Magnetism: no moments survive from a start with parallel spins.", "Band gap (rVV10): 0.79 eV, direct, at Γ. Spin–orbit coupling, which is left out, may narrow this gap. In our tests on 257 tellurides, pooled over methods from PBE and r²SCAN to hybrids and G₀W₀, it took 0.2 eV off the gap in the median, and up to 0.6."]}, "run_times": {"this_calculation": ["VASP, rVV10 single point, 3 runs (2 atoms): from 10 s (5×5×5 k-mesh, spin-polarised, light settings) to 16 s (1,024 k-points) on 16 vCPUs (Intel Xeon), summing to 36 s.", "The learned potential PET-OMat, finite-difference Hessian to precondition DFT's relaxation (2 atoms): 8 s on 4 vCPUs (AMD EPYC).", "VASP, rVV10 relaxation (2 atoms, 6×6×6 k-mesh, 3 steps): 3.4 min on 16 vCPUs (AMD EPYC).", "VASP, rVV10 single point with band energies (2 atoms, 7×7×7 k-mesh, bands at 74 k-points): 17 s on 16 vCPUs (AMD EPYC).", "Together these used 69 vCPU-minutes."]}}